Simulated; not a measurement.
{"property": "adsorption energy", "adsorbate": "NH", "adsorbate_name": "imidogen", "adsorbate_formula": "HN", "surface": "bare monoclinic HfO₂(-111)", "series": ["Adsorption of NHx on bare monoclinic HfO₂(-111), changing the number of H", "Adsorption of NH on bare oxides, changing the oxide", "Adsorption of NH on monoclinic HfO₂(-111), changing how the surface is ended"], "definition": "The energy of the slab with one adsorbate, less those of the relaxed clean slab and the free adsorbate, so that a negative one means binding. It has no zero-point, thermal or spin–orbit term.", "method": "Plane-wave PAW DFT, with a dipole correction and Gaussian smearing of 0.01 eV, extrapolated to none. r²SCAN+rVV10 relaxed the slabs at a cutoff of 570 eV with the Γ point. rev-vdW-DF2, RPBE-D3, HSE06-D3 and ωB97M-V are self-consistent single points on those structures, at 510 eV (570 for ωB97M-V). D3 is the dftd3 library's, with zero damping for RPBE and Becke–Johnson damping for HSE06. The free adsorbate is in a box, at Γ. The DFT code's cutoffs are the middle of a smooth edge, and its single points have its search for lower electronic states. The slab's runs have no spin, and that with the adsorbate was tested for a magnetic state.", "slab": "The slab was cut from the bulk crystal, with 3 trilayers, of which the lowest is held. Its back is bare and relaxed. Its cell has 72 O and 36 Hf, and one adsorbate on one side, which is 0.76 per nm².", "search": "The learned potential PET-MAD with D3 proposed poses from 80 starts and 24 further moves. DFT took a few steps in 20 trials, starting with 0 or 2 unpaired electrons, and went on to relax 2. The search was for the whole molecule, and didn't look for its reactions, whose products may lie much lower. Starts were put in contact, so a barrier may lie between the gas and a structure here.", "known_errors": "Against 25 measured energies of small molecules on bare MgO, TiO₂ and ZnO, r²SCAN+rVV10 passed our check. It missed them by 0.12 eV on average (20% of their mean), always binding too strongly, and changes between like cases by 0.08 eV (23%). The other methods' errors in the energies were 9% in rev-vdW-DF2, 17% in RPBE-D3, 24% in HSE06-D3 and 19% in ωB97M-V. None of those adsorbates was a radical or a reactive fragment, so this case counts as unchecked. In 76 adsorptions of molecules on silicon and, less often, its oxide and nitride, mostly weak ones, the mean differences from our values corrected to CCSD(T) were 8% (0.05 eV) for r²SCAN+rVV10, 10% for rev-vdW-DF2, 12% for ωB97M-V, 15% for RPBE-D3 and 17% for HSE06-D3. In 70 random cases, two searches that were at least as thorough as this one differed by over 0.05 eV in five (by up to 1.2 eV, or about 50%), and in a sixth only one of them found a minimum with the molecule whole. So a lower structure is missed in a few per cent or more. In 25 cases, 1.3 to 2 times the area moved the energy by 0.02 eV on average (1%), and 0.19 at most. In 27 cases on nine crystalline faces, a slab half as thick again moved it by 0.01 eV on average (1%) and 0.08 at most, but on rutile TiO₂(110) the thickness moved it by up to 0.3 eV (12%).", "adsorption_energy_eV": {"r²SCAN+rVV10": -2.38, "rev-vdW-DF2": -2.54, "RPBE-D3": -2.17, "HSE06-D3": -2.41, "ωB97M-V": -2.42}, "agreement": "The 5 functionals agree on the sign. They span 0.37 eV, or 16% of r²SCAN+rVV10's value.", "in_r²SCAN+rVV10": {"geometry": {"about": "A bond here is a distance within 0.4 Å of the sum of two covalent radii, or 0.3 Å with H.", "binding": "Its N is bonded to 2 Hf and 1 O of the surface.", "bonds_to_the_surface": {"adsorbate N to surface Hf (which had bonds to 6 O)": {"ang": [2.25, 2.29], "bond_index_ICOBI": [0.47, 0.44]}, "adsorbate N to surface O (which had bonds to 3 Hf)": {"ang": [1.49], "bond_index_ICOBI": [0.92]}}, "height_of_its_lowest_N_over_the_outermost_O_ang": 0.3, "its_most_changed_bonds_free_and_adsorbed_ang": {"N–H": [[1.04, 1.018]]}, "largest_move_in_the_slab_but_for_H_ang": {"O": 0.22}, "shortest_distance_to_its_periodic_images_ang": 11.76}, "parts_of_the_energy_eV": {"straining_the_slab": 0.59, "straining_the_adsorbate": 0.01, "joining_the_two_in_those_shapes": -2.98}, "rVV10's_term_within_the_whole_eV": -0.14, "bader_charges_e": {"net_on_the_adsorbate's_atoms": -0.4, "at_its_closest_bonds_before_and_after": {"surface Hf (which had bonds to 6 O)": [2.69, 2.69], "adsorbate N": [-0.32, -0.79], "surface O (which had bonds to 3 Hf)": [-1.39, -0.96]}}, "dipole_of_the_free_adsorbate_debye": 1.52, "shift_of_the_vacuum_level_on_adsorption_eV": -0.27, "moments_muB": {"free_adsorbate": 2.0, "clean_slab": 0.0, "slab_with_the_adsorbate": 0.0, "of_which_on_the_adsorbate_by_hirshfeld": 0.0}, "vibrations": {"about": "Harmonic and unscaled. The slab is fixed but for atoms bonded to the adsorbate (unless 6.5 or more times as heavy as their partner), so some modes are partly the slab's. The zero-point change is with all of it fixed. The adsorbed list has only modes with over 12% of their kinetic energy on the adsorbate. Modes against the surface are rough, and those under 100 cm⁻¹ aren't listed.", "free_per_cm": [3262], "adsorbed_per_cm": [3476, 1275, 871, 709, 431, 368, 308, 288, 170], "change_of_zero_point_energy_on_adsorption_eV": 0.22}, "other_relaxed_structures": [{"binding": "Its N is bonded to 2 Hf and 1 O of the surface.", "closest_bonds": ["adsorbate N to surface Hf (which had bonds to 6 O), 2.22 Å", "adsorbate N to surface Hf (which had bonds to 6 O), 2.36 Å"], "energy_from_the_same_zero_eV": -2.03}], "structure": {"about": "In Å, from the slab's nearest atom, with z along the outward normal.", "cell_ang": [[11.87, 0.0, 0.0], [-4.945, 11.033, 0.0], [0.0, 0.0, 26.0]], "adsorbate": ["N -0.63 1.02 0.88", "H -0.56 0.65 1.83"], "nearest_atoms_of_the_slab": ["O 0.00 0.00 0.00", "Hf -2.06 0.56 -0.79", "Hf 1.03 2.09 -0.27", "O -0.79 2.08 -1.57", "O -0.10 3.96 0.11", "O 2.56 1.17 0.61", "O -3.20 2.34 -0.67", "O -1.59 -1.46 -1.33", "Hf 0.48 -2.05 -0.61", "O -3.95 0.02 -0.34", "Hf -1.95 3.98 -0.87", "O 1.96 1.23 -1.89"]}}, "orbital_levels_from_the_vacuum_eV": {"about": "A thin slab's edges differ from a thick crystal's, and may be those of either face. An empty level within 1.2 eV of the vacuum is left out.", "r²SCAN+rVV10": {"clean_slab_over_the_whole_zone": {"highest_filled": -6.84, "lowest_empty": -2.36}, "free_adsorbate": {"highest_filled": -8.48, "lowest_empty": -3.37}, "clean_slab_on_the_mesh": {"highest_filled": -6.86, "lowest_empty": -2.3}, "with_the_adsorbate_on_the_mesh": {"highest_filled": -6.55, "lowest_empty": -2.05, "shares_of_those_on_the_adsorbate": [0.35, 0.0]}}, "HSE06": {"clean_slab_over_the_whole_zone": {"highest_filled": -7.52, "lowest_empty": -1.91}, "free_adsorbate": {"highest_filled": -9.35, "lowest_empty": -2.98}, "with_the_adsorbate_on_the_mesh": {"highest_filled": -7.25, "lowest_empty": -1.6, "shares_of_those_on_the_adsorbate": [0.34, 0.01]}}}, "runs_below": "They are those on the slab with its adsorbate, and any that ran out of memory. The references' had like inputs, and are left out with their warnings. The first steps were stopped after six on purpose, which the DFT code can call a failure.", "run_times": ["search for poses with the learned potential PET-MAD-S 1.6.0 and D3 (110 atoms): 556 s on 16 vCPUs (Intel Xeon).", "r²SCAN+rVV10 first steps from several poses in the DFT code, 5 runs (110 atoms): 461 to 787 s each on 8 vCPUs (AMD EPYC).", "r²SCAN+rVV10 relaxation (110 atoms): 235 s on 8 vCPUs (Intel Xeon).", "r²SCAN+rVV10 forces at displaced structures, for vibrations, in the DFT code (110 atoms): 806 s on 8 vCPUs (AMD EPYC).", "r²SCAN+rVV10 single point, 2 runs (110 atoms): 304 to 591 s each on 8 vCPUs (AMD EPYC, Intel Xeon).", "rev-vdW-DF2 and RPBE single points (110 atoms): 120 s on 8 vCPUs (Intel Xeon).", "HSE06 single point (110 atoms): 854 s on 8 vCPUs (Intel Xeon).", "run in the DFT code that needed more memory: 1,387 s on 8 vCPUs (Intel Xeon).", "ωB97M-V single point (110 atoms): 1,525 s on 16 vCPUs (AMD EPYC)."]}